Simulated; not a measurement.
{"material": "amorphous Si₂₈Te₇₂", "family": "selector and phase-change alloys", "design": {"base": "Te", "second": "Si", "second_percent": 28, "third": null, "third_percent": 0, "fourth": null, "fourth_percent": 0}, "nominal_atomic_percent": {"Si": 28.0, "Te": 72.0}, "method": "One cell of this glass, which learned potentials quenched from the melt and DFT then relaxed. One cell's values scatter about the glass's. The melts were cooled under a load, which was chosen to bring six trial glasses near their measured densities. So fast a quench leaves more disorder than a real glass has, and the composition may really crystallise or unmix. VASP then calculated the cells in r²SCAN+rVV10 at one k-point, without spin. A cell counts as relaxed if no force is over 0.15 eV/Å. A learned potential proposes how the ions follow a strain or a field, and directions in which it slides are pinned. That can leave one cell's modulus a fifth too high. The moduli are Voigt's averages, an upper bound. Neighbours are counted within 0.4 Å of the sum of their covalent radii but not across four-membered rings, and their means are over the atoms. The mean bond length averages each kind of bond's median. The formation energy is from the elements' crystals and molecules, whose runs had their own cutoff and k-meshes, with no correction. The electrons' responses are plain r²SCAN's. The spectrum is of independent electrons on a finer mesh, with the empty bands raised by HSE06's shift. Tauc's line is fitted where α is 100,000 to 400,000 per cm. The index is at 1550 nm, from that spectrum alone. The index leaves out the defects' absorption, below the Tauc gap or under 0.25 eV in r²SCAN. A nearly gapless cell's index can be a fifth from the others'.", "check_against_measurements": {"summary": "Against measurements on chalcogenide films and glasses, this method's mean error, and its root-mean-square error in a change, were: density 3% low and 4% (32 cases, and 1 with no value); Young's modulus 14% low and 20% (32 cases); index 7% high and 11% (18 cases); dielectric constant κ 4% high and 24% (8 cases, and 2 with no value); Tauc gap 22% low and 29% (27 cases). Over amorphous materials of all sorts, they were 1% high and 2% for 50 bond lengths, and 1% high and 13% for 53 coordination numbers. Between like materials the Tauc gap did no better than predicting no change. There were too few cases to judge dielectric constant κ. No formation energy or thermal conductivity was compared.", "properties": {"density": {"bar": "met", "least_change_taken_as_resolved": "10%"}, "Young's modulus": {"bar": "missed, with an error in a change of 20%, against a bar of 13% and 44% for predicting no change", "least_change_taken_as_resolved": "22%"}, "refractive index": {"bar": "missed, with an error in a change of 11%, against a bar of 3.5% and 22% for predicting no change", "least_change_taken_as_resolved": "13%"}, "mean bond length": {"bar": "missed, with an error in a change of 2.7% among films, against a bar of 2% and 22% for predicting no change", "least_change_taken_as_resolved": "4%"}, "mean coordination number": {"bar": "missed, with an error in a change of 13% (15% among films), against a bar of 10% and 69% for predicting no change", "least_change_taken_as_resolved": "17%"}}, "failed": {"Tauc gap, between like materials": "an error in a change of 29%, against a bar of 9% and 24% for predicting no change"}}, "atoms_in_the_cell": {"Si": 28, "Te": 72}, "density_g_per_cm3": 4.558, "youngs_modulus_gpa": 15.474, "mean_coordination": 2.58, "mean_bond_length_angstrom": 2.572, "formation_energy_ev_per_atom": 0.016, "static_dielectric_constant": 10.514, "refractive_index": 2.935, "tauc_gap_ev": 1.364, "bulk_modulus_gpa": 12.728, "shear_modulus_gpa": 5.964, "electronic_dielectric_constant": 8.221, "hse06_gap_between_levels_at_gamma_ev": 1.447, "failures": [], "structure_from_the_learned_potential": {"cubic_cell_side_angstrom": 15.294, "positions_angstrom": {"Si": [[0.739, 4.278, 3.784], [12.526, 14.716, 12.591], [1.598, 5.575, 10.711], [8.441, 0.89, 5.055], [9.035, 6.606, 14.835], [8.053, 9.117, 12.195], [9.221, 7.91, 1.502], [14.576, 6.278, 1.173], [2.754, 11.418, 5.48], [13.671, 3.947, 6.576], [5.766, 2.603, 2.997], [0.903, 11.888, 8.131], [13.76, 4.596, 9.583], [1.247, 10.761, 14.724], [3.249, 11.181, 1.71], [6.511, 9.324, 8.742], [12.448, 10.584, 8.843], [9.693, 12.714, 3.632], [9.654, 8.276, 10.647], [8.043, 2.325, 8.593], [4.569, 6.293, 9.877], [11.694, 10.758, 5.811], [4.246, 12.218, 7.16], [14.305, 2.92, 2.888], [7.995, 11.45, 0.145], [15.27, 14.03, 13.645], [6.34, 0.905, 9.423], [9.145, 15.215, 11.179]], "Te": [[12.613, 8.773, 7.075], [13.225, 4.116, 0.932], [2.475, 2.909, 5.013], [6.54, 11.172, 7.038], [13.435, 11.742, 4.322], [15.15, 0.98, 14.81], [7.427, 13.969, 9.835], [5.487, 4.969, 2.176], [7.718, 13.77, 4.795], [11.034, 12.293, 7.678], [10.328, 5.929, 11.277], [2.003, 12.637, 13.189], [3.13, 11.987, 9.392], [14.758, 0.099, 11.587], [0.843, 3.736, 12.302], [6.024, 12.655, 14.395], [9.823, 1.256, 7.13], [11.284, 14.085, 10.531], [11.729, 9.677, 11.07], [9.222, 6.461, 3.6], [14.481, 9.582, 13.842], [6.324, 3.439, 14.788], [3.354, 9.451, 15.157], [11.826, 13.983, 4.118], [9.678, 10.296, 4.376], [8.912, 15.08, 13.682], [3.636, 4.459, 13.671], [6.902, 5.674, 10.654], [12.77, 2.344, 4.83], [3.942, 9.976, 3.816], [15.036, 2.764, 8.356], [3.487, 1.451, 2.875], [9.089, 4.151, 15.113], [1.605, 13.474, 4.502], [3.1, 4.445, 9.025], [11.497, 9.049, 0.963], [11.315, 1.168, 13.944], [7.279, 4.664, 8.027], [13.336, 7.889, 2.719], [15.265, 6.966, 14.113], [11.817, 4.899, 8.011], [14.552, 11.503, 9.972], [7.275, 9.59, 1.718], [7.102, 7.632, 4.9], [4.756, 14.595, 6.378], [7.307, 1.114, 1.62], [3.763, 0.526, 12.19], [11.232, 7.136, 13.704], [0.506, 14.122, 6.968], [13.154, 12.75, 14.121], [4.995, 5.815, 4.829], [14.976, 6.811, 9.695], [0.966, 9.982, 6.495], [9.712, 13.024, 1.142], [1.622, 5.797, 2.013], [4.729, 13.264, 1.444], [3.572, 1.837, 14.653], [3.999, 0.77, 8.538], [6.01, 2.079, 11.595], [4.621, 7.894, 7.935], [6.043, 10.157, 11.088], [9.396, 10.882, 13.439], [9.319, 2.446, 10.768], [6.933, 7.348, 13.617], [8.855, 8.467, 8.279], [14.988, 0.567, 2.286], [3.169, 7.258, 11.782], [9.674, 1.685, 3.003], [15.028, 5.803, 5.512], [0.786, 11.793, 1.695], [13.314, 3.937, 11.944], [6.536, 2.529, 5.4]]}}, "structure_relaxed_by_dft": {"cubic_cell_side_angstrom": 15.373, "positions_angstrom": {"Si": [[0.664, 4.094, 3.705], [12.918, 14.895, 12.609], [1.472, 5.77, 10.467], [8.313, 0.956, 5.093], [8.999, 6.649, 14.906], [8.117, 9.254, 12.235], [9.231, 7.835, 1.578], [14.592, 6.115, 1.184], [2.869, 11.372, 5.593], [13.542, 4.005, 6.407], [5.655, 2.544, 3.064], [0.937, 11.837, 8.2], [13.66, 4.779, 9.368], [1.304, 10.627, 14.859], [3.283, 11.01, 1.816], [6.579, 9.519, 8.775], [12.591, 10.703, 8.941], [9.568, 12.773, 3.745], [9.719, 8.416, 10.688], [7.999, 2.339, 8.756], [4.533, 6.488, 9.738], [11.786, 10.938, 5.844], [4.297, 12.317, 7.263], [14.288, 2.758, 2.812], [8.078, 11.35, 0.254], [0.21, 13.991, 13.792], [6.413, 0.867, 9.735], [9.487, 15.349, 11.216]], "Te": [[12.679, 8.939, 7.113], [13.302, 3.94, 0.8], [2.333, 2.732, 5.02], [6.665, 11.453, 7.195], [13.355, 11.949, 4.157], [0.391, 0.739, 15.157], [7.737, 14.062, 9.953], [5.435, 4.945, 2.268], [7.579, 13.902, 4.824], [11.358, 12.539, 7.729], [10.279, 6.038, 11.291], [2.145, 12.469, 13.329], [3.148, 11.962, 9.469], [15.238, 0.035, 11.719], [0.645, 3.716, 11.752], [6.092, 12.503, 14.595], [9.729, 1.348, 7.153], [11.751, 14.525, 10.439], [11.824, 9.76, 11.146], [9.216, 6.306, 3.62], [14.626, 9.498, 13.855], [6.227, 3.517, 14.996], [3.366, 9.257, 15.345], [11.656, 14.089, 4.341], [9.659, 10.379, 4.603], [9.412, 15.047, 13.726], [4.383, 5.214, 13.582], [6.815, 5.86, 10.655], [12.654, 2.344, 4.719], [3.99, 9.841, 3.942], [14.965, 2.932, 8.206], [3.417, 1.332, 2.904], [9.003, 4.159, 14.851], [1.715, 13.373, 4.547], [3.09, 4.6, 8.912], [11.534, 8.932, 1.053], [11.674, 1.22, 14.031], [7.436, 4.747, 8.147], [13.281, 7.598, 2.819], [15.27, 6.863, 14.206], [11.694, 5.026, 7.799], [14.735, 11.476, 10.102], [7.336, 9.538, 1.89], [7.221, 7.342, 5.188], [4.63, 14.782, 6.597], [7.178, 1.023, 1.672], [3.643, 1.094, 12.548], [11.228, 7.117, 13.786], [0.521, 14.036, 6.983], [13.352, 12.845, 14.105], [4.904, 5.739, 4.909], [14.919, 6.981, 9.438], [1.044, 9.939, 6.57], [9.788, 12.93, 1.252], [1.595, 5.578, 1.911], [4.741, 13.1, 1.523], [3.11, 2.973, 14.564], [4.043, 0.623, 8.982], [6.303, 1.944, 12.024], [4.784, 8.069, 7.78], [6.058, 10.24, 11.148], [9.496, 10.893, 13.589], [9.395, 2.496, 10.877], [6.946, 7.599, 13.726], [8.962, 8.752, 8.333], [14.877, 0.335, 2.4], [2.959, 7.608, 11.42], [9.501, 1.749, 2.986], [15.003, 5.767, 5.293], [0.802, 11.609, 1.773], [13.285, 4.128, 11.764], [6.444, 2.642, 5.469]]}}, "run_times": ["melt and quench on a learned NEP in LAMMPS, and an anneal on PET-MAD-S 1.6, 6 runs (100 atoms): 1,005 to 1,084 s each on 4 vCPUs (AMD EPYC).", "r²SCAN+rVV10 relaxation in VASP, 6 runs (100 atoms): 510 to 3,386 s each on 16 vCPUs (AMD EPYC, Intel Xeon).", "r²SCAN response to a field in VASP, 4 runs (100 atoms): 1,635 to 4,879 s each on 16 vCPUs (AMD EPYC).", "r²SCAN+rVV10 force constants in VASP, 4 runs (100 atoms): 566 to 1,253 s each on 16 vCPUs (AMD EPYC, Intel Xeon).", "r²SCAN+rVV10 elastic constants in VASP, 6 runs (100 atoms): 865 to 1,482 s each on 16 vCPUs (AMD EPYC).", "HSE06 levels in VASP, 4 runs (100 atoms): 156 to 208 s each on 16 vCPUs (AMD EPYC).", "r²SCAN optical spectrum in VASP, 4 runs (100 atoms): 378 to 2,152 s each on 16 vCPUs (AMD EPYC, Intel Xeon)."]}